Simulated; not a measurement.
{"material": "Al₀.₁₈₇₅Ga₀.₈₁₂₅N/GaN on Al₀.₀₆₂₅Ga₀.₉₃₇₅N(0001)", "family": "junctions of wurtzite nitrides and oxides", "design": {"substrate": "Al0.0625Ga0.9375N", "face": "0001", "first": "Al0.1875Ga0.8125N", "second": "GaN"}, "junction": "Al₀.₁₈₇₅Ga₀.₈₁₂₅N/GaN on Al₀.₀₆₂₅Ga₀.₉₃₇₅N(0001)", "substrate": "Al0.0625Ga0.9375N", "face": "0001", "method": "VASP. Each layer is strained to the substrate's lattice and relaxed in r²SCAN+rVV10. Its band edges are HSE06's, plus the shift that spin–orbit coupling gives the valence edge in r²SCAN. A superlattice of the two, relaxed in r²SCAN, lines them up. An alloy's conduction edge is the centre of its lowest unfolded valley.", "check_against_measurements": {"summary": "Against ten measured wurtzite junctions, all with GaN or ZnO as one side, changes in the barrier for holes were worse than predicting none. That comes from ScAlN on GaN, which missed a second-hand value (Jin et al., 2020, as quoted by Lonergan et al., 2026) by 0.79 eV. Our DFT code gives the same barrier within 0.01, and the cause is unchecked. Scandium was left out of these rules after that was seen. The other nine missed by 0.07 on average, where their measured barriers average only 0.11 and none is over 0.25, so they miss the bar too. Of four barriers for electrons, two came out at about half the measured value, and one at over twice it. Larger barriers are unchecked, and the gaps weren't scored.", "properties": {"barrier for electrons": {"bar": "missed, with only four measured junctions against the six needed, which were 0.18 eV off on barriers that average 0.33", "least_change_taken_as_resolved": "0.35 eV"}, "barrier for holes": {"bar": "missed, with an error in a change of 0.25 eV, or 0.09 without one junction with scandium, where predicting no change has 0.17 and the bar is half of that", "least_change_taken_as_resolved": "0.35 eV"}}, "failed": {"barrier for holes, counting one junction with scandium, which was then left out of the family": "an error in a change of 0.25 eV, against a bar of 0.09 and 0.17 for predicting no change"}}, "limits": "The atoms are at rest and the interfaces abrupt. Each layer is taken as coherent and uniform, whether or not it could be grown so. This method's gaps are mostly too small, by up to about 0.3 eV in cubic III–V compounds, 0.5 in cubic II–VI ones and 0.9 in ZnO, so it can close a narrow gap that is really open. On this polar face the layers' polarisation gives them fields. The barriers are the steps at the interfaces, without those. An alloy's small cell can split its top valence bands without any strain, which lifts its valence edge. The small cell also mixes the valleys, so the conduction edge can lie 0.3 eV above the cell's lowest level, and is then uncertain by about 0.1. The line-up is the mean over two cuts of the alloy's cell, of which the first is shown.", "definition": "A barrier is the step in energy that a carrier meets in passing from the first layer into the second, as the mean of the superlattice's two interfaces. For electrons it is the second layer's conduction edge less the first's, and for holes the first layer's valence edge less the second's.", "barriers_eV": {"HSE06": {"electrons": -0.207, "holes": -0.148}, "HSE06 with spin–orbit coupling": {"electrons": -0.207, "holes": -0.147}}, "alignment_as_calculated": "of type I, with both carriers in the second layer, though its smaller barrier is near enough to zero for the method's error to change the type", "fields_along_0001_in_the_superlattices_layers_MV_per_cm": [0.7, -0.7], "first_layer": {"material": "Al0.1875Ga0.8125N", "cell": "one special quasirandom structure of 32 atoms", "unstrained_a_by_Vegards_law_A": 3.167, "mean_strain_in_plane_percent": 0.32, "strain_along_growth_axis_percent": -0.08, "mean_tensile_stress_in_plane_GPa": 1.6, "mean_bond_lengths_A": {"Al–N": 1.899, "Ga–N": 1.949}, "band_gap_eV": {"HSE06": 3.587, "HSE06 with spin–orbit coupling": 3.585}, "HSE06_valleys_above_conduction_edge_eV": {"Γ": [0.0], "U": [1.93, 1.95, 1.93], "K": [2.74], "M": [2.78, 2.82, 2.78]}, "r2SCAN_splitting_of_top_two_valence_bands_by_strain_and_the_cells_low_symmetry_eV": 0.008, "structure_before_relaxing": {"cell_A": [[6.354, 0.0, 0.0], [-3.177, 5.503, 0.0], [0.0, 0.0, 10.265]], "symbols": ["Al", "N", "Ga", "N", "Ga", "N", "Ga", "N", "Ga", "N", "Ga", "N", "Ga", "N", "Ga", "N", "Al", "N", "Ga", "N", "Ga", "N", "Ga", "N", "Ga", "N", "Al", "N", "Ga", "N", "Ga", "N"], "positions_A": [[-0.0, 1.834, 1.283], [-0.0, 1.834, 3.208], [1.588, 0.917, 3.849], [1.588, 0.917, 0.642], [-0.0, 1.834, 6.415], [-0.0, 1.834, 8.34], [1.588, 0.917, 8.981], [1.588, 0.917, 5.774], [-1.588, 4.586, 1.283], [-1.588, 4.586, 3.208], [-0.0, 3.668, 3.849], [-0.0, 3.668, 0.642], [-1.588, 4.586, 6.415], [-1.588, 4.586, 8.34], [-0.0, 3.668, 8.981], [-0.0, 3.668, 5.774], [3.177, 1.834, 1.283], [3.177, 1.834, 3.208], [4.766, 0.917, 3.849], [4.766, 0.917, 0.642], [3.177, 1.834, 6.415], [3.177, 1.834, 8.34], [4.766, 0.917, 8.981], [4.766, 0.917, 5.774], [1.588, 4.586, 1.283], [1.588, 4.586, 3.208], [3.177, 3.668, 3.849], [3.177, 3.668, 0.642], [1.588, 4.586, 6.415], [1.588, 4.586, 8.34], [3.177, 3.668, 8.981], [3.177, 3.668, 5.774]]}, "structure_after_relaxing": {"cell_A": [[6.354, 0.0, 0.0], [-3.177, 5.503, 0.0], [0.0, 0.0, 10.276]], "symbols": ["Al", "N", "Ga", "N", "Ga", "N", "Ga", "N", "Ga", "N", "Ga", "N", "Ga", "N", "Ga", "N", "Al", "N", "Ga", "N", "Ga", "N", "Ga", "N", "Ga", "N", "Al", "N", "Ga", "N", "Ga", "N"], "positions_A": [[-0.0, 1.832, 1.273], [-0.0, 1.834, 3.162], [1.589, 0.923, 3.825], [1.591, 0.956, 0.694], [0.0, 1.832, 6.416], [-0.0, 1.831, 8.365], [1.59, 0.92, 9.005], [1.588, 0.919, 5.776], [-1.591, 4.584, 1.286], [-1.623, 4.565, 3.238], [-0.0, 3.662, 3.837], [0.0, 3.631, 0.672], [-1.595, 4.584, 6.404], [-1.591, 4.589, 8.362], [-0.0, 3.668, 8.993], [0.0, 3.666, 5.787], [3.177, 1.835, 1.284], [3.177, 1.876, 3.182], [4.765, 0.923, 3.825], [4.763, 0.956, 0.694], [3.177, 1.839, 6.406], [3.177, 1.834, 8.355], [4.764, 0.92, 9.005], [4.766, 0.919, 5.776], [1.591, 4.584, 1.286], [1.623, 4.565, 3.238], [3.177, 3.662, 3.832], [3.177, 3.627, 0.667], [1.595, 4.584, 6.404], [1.591, 4.589, 8.362], [3.177, 3.666, 8.995], [3.177, 3.666, 5.729]]}}, "second_layer": {"material": "GaN", "cell": "four atoms", "unstrained_a_by_Vegards_law_A": 3.182, "mean_strain_in_plane_percent": -0.16, "strain_along_growth_axis_percent": 0.08, "mean_tensile_stress_in_plane_GPa": -0.7, "mean_bond_lengths_A": {"Ga–N": 1.945}, "band_gap_eV": {"HSE06": 3.233, "HSE06 with spin–orbit coupling": 3.231}, "HSE06_valleys_above_conduction_edge_eV": {"Γ": [0.0], "U": [2.17, 2.17, 2.17], "K": [3.08], "M": [3.16, 3.16, 3.16]}, "r2SCAN_splitting_of_top_two_valence_bands_eV": 0.004, "structure_before_relaxing": {"cell_A": [[3.177, 0.0, 0.0], [-1.588, 2.751, 0.0], [0.0, 0.0, 5.186]], "symbols": ["Ga", "N", "Ga", "N"], "positions_A": [[-0.0, 1.834, 1.296], [-0.0, 1.834, 3.241], [1.588, 0.917, 3.889], [1.588, 0.917, 0.648]]}, "structure_after_relaxing": {"cell_A": [[3.177, 0.0, 0.0], [-1.588, 2.751, 0.0], [0.0, 0.0, 5.185]], "symbols": ["Ga", "N", "Ga", "N"], "positions_A": [[0.0, 1.834, 1.293], [0.0, 1.834, 3.244], [1.588, 0.917, 3.885], [1.588, 0.917, 0.652]]}}, "superlattice_before_relaxing": {"cell_A": [[6.354, 0.0, 0.0], [-3.177, 5.503, 0.0], [0.0, 0.0, 30.969]], "symbols": ["Al", "N", "Ga", "N", "Ga", "N", "Ga", "N", "Ga", "N", "Ga", "N", "Ga", "N", "Ga", "N", "Al", "N", "Ga", "N", "Ga", "N", "Ga", "N", "Ga", "N", "Al", "N", "Ga", "N", "Ga", "N", "Al", "N", "Ga", "N", "Ga", "N", "Ga", "N", "Al", "N", "Ga", "N", "Ga", "N", "Al", "N", "Ga", "N", "Ga", "N", "Ga", "N", "Ga", "N", "Ga", "N", "Ga", "N", "Ga", "N", "Ga", "N", "Ga", "N", "Ga", "N", "Ga", "N", "Ga", "N", "Ga", "N", "Ga", "N", "Ga", "N", "Ga", "N", "Ga", "N", "Ga", "N", "Ga", "N", "Ga", "N", "Ga", "N", "Ga", "N", "Ga", "N", "Ga", "N"], "positions_A": [[-0.0, 1.832, 1.273], [-0.0, 1.834, 3.162], [1.589, 0.923, 3.825], [1.591, 0.956, 0.694], [0.0, 1.832, 6.416], [-0.0, 1.831, 8.365], [1.59, 0.92, 9.005], [1.588, 0.919, 5.776], [-1.591, 4.584, 1.286], [-1.623, 4.565, 3.238], [-0.0, 3.662, 3.837], [0.0, 3.631, 0.672], [-1.595, 4.584, 6.404], [-1.591, 4.589, 8.362], [-0.0, 3.668, 8.993], [-0.0, 3.666, 5.787], [3.177, 1.835, 1.284], [3.177, 1.876, 3.182], [4.765, 0.923, 3.825], [4.763, 0.956, 0.694], [3.177, 1.839, 6.406], [3.177, 1.834, 8.355], [4.764, 0.92, 9.005], [4.766, 0.919, 5.776], [1.591, 4.584, 1.286], [1.623, 4.565, 3.238], [3.177, 3.662, 3.832], [3.177, 3.627, 0.667], [1.595, 4.584, 6.404], [1.591, 4.589, 8.362], [3.177, 3.666, 8.995], [3.177, 3.666, 5.729], [-0.0, 1.832, 11.549], [-0.0, 1.834, 13.438], [1.589, 0.923, 14.101], [1.591, 0.956, 10.97], [-1.591, 4.584, 11.561], [-1.623, 4.565, 13.514], [-0.0, 3.662, 14.113], [0.0, 3.631, 10.948], [3.177, 1.835, 11.56], [3.177, 1.876, 13.458], [4.765, 0.923, 14.101], [4.763, 0.956, 10.97], [1.591, 4.584, 11.561], [1.623, 4.565, 13.514], [3.177, 3.662, 14.107], [3.177, 3.627, 10.943], [0.0, 1.834, 16.706], [0.0, 1.834, 18.658], [1.588, 0.917, 19.299], [1.588, 0.917, 16.065], [0.0, 1.834, 21.892], [0.0, 1.834, 23.843], [1.588, 0.917, 24.484], [1.588, 0.917, 21.251], [0.0, 1.834, 27.077], [0.0, 1.834, 29.028], [1.588, 0.917, 29.669], [1.588, 0.917, 26.436], [-1.588, 4.586, 16.706], [-1.588, 4.586, 18.658], [-0.0, 3.668, 19.299], [-0.0, 3.668, 16.065], [-1.588, 4.586, 21.892], [-1.588, 4.586, 23.843], [-0.0, 3.668, 24.484], [-0.0, 3.668, 21.251], [-1.588, 4.586, 27.077], [-1.588, 4.586, 29.028], [-0.0, 3.668, 29.669], [-0.0, 3.668, 26.436], [3.177, 1.834, 16.706], [3.177, 1.834, 18.658], [4.765, 0.917, 19.299], [4.766, 0.917, 16.065], [3.177, 1.834, 21.892], [3.177, 1.834, 23.843], [4.765, 0.917, 24.484], [4.766, 0.917, 21.251], [3.177, 1.834, 27.077], [3.177, 1.834, 29.028], [4.765, 0.917, 29.669], [4.766, 0.917, 26.436], [1.589, 4.586, 16.706], [1.588, 4.586, 18.658], [3.177, 3.668, 19.299], [3.177, 3.668, 16.065], [1.589, 4.586, 21.892], [1.588, 4.586, 23.843], [3.177, 3.668, 24.484], [3.177, 3.668, 21.251], [1.589, 4.586, 27.077], [1.588, 4.586, 29.028], [3.177, 3.668, 29.669], [3.177, 3.668, 26.436]]}, "superlattice_after_relaxing": {"cell_A": [[6.354, 0.0, 0.0], [-3.177, 5.503, 0.0], [0.0, 0.0, 30.969]], "symbols": ["Al", "N", "Ga", "N", "Ga", "N", "Ga", "N", "Ga", "N", "Ga", "N", "Ga", "N", "Ga", "N", "Al", "N", "Ga", "N", "Ga", "N", "Ga", "N", "Ga", "N", "Al", "N", "Ga", "N", "Ga", "N", "Al", "N", "Ga", "N", "Ga", "N", "Ga", "N", "Al", "N", "Ga", "N", "Ga", "N", "Al", "N", "Ga", "N", "Ga", "N", "Ga", "N", "Ga", "N", "Ga", "N", "Ga", "N", "Ga", "N", "Ga", "N", "Ga", "N", "Ga", "N", "Ga", "N", "Ga", "N", "Ga", "N", "Ga", "N", "Ga", "N", "Ga", "N", "Ga", "N", "Ga", "N", "Ga", "N", "Ga", "N", "Ga", "N", "Ga", "N", "Ga", "N", "Ga", "N"], "positions_A": [[0.0, 1.832, 1.262], [0.0, 1.834, 3.151], [1.589, 0.924, 3.817], [1.591, 0.957, 0.681], [0.0, 1.831, 6.413], [0.0, 1.83, 8.364], [1.591, 0.919, 9.009], [1.588, 0.919, 5.769], [-1.591, 4.584, 1.278], [-1.624, 4.565, 3.23], [0.0, 3.662, 3.828], [0.0, 3.63, 0.661], [-1.595, 4.584, 6.4], [-1.591, 4.588, 8.36], [0.0, 3.668, 8.995], [0.0, 3.665, 5.779], [3.177, 1.836, 1.273], [3.177, 1.877, 3.172], [4.765, 0.924, 3.817], [4.763, 0.957, 0.681], [3.177, 1.838, 6.401], [3.177, 1.833, 8.354], [4.764, 0.919, 9.009], [4.766, 0.919, 5.769], [1.592, 4.584, 1.278], [1.624, 4.565, 3.23], [3.177, 3.661, 3.826], [3.177, 3.627, 0.653], [1.595, 4.584, 6.4], [1.591, 4.588, 8.36], [3.177, 3.665, 8.998], [3.177, 3.665, 5.723], [-0.0, 1.832, 11.556], [-0.0, 1.833, 13.446], [1.589, 0.923, 14.115], [1.591, 0.956, 10.975], [-1.59, 4.584, 11.569], [-1.624, 4.565, 13.523], [-0.0, 3.661, 14.124], [-0.0, 3.629, 10.952], [3.177, 1.834, 11.567], [3.177, 1.876, 13.466], [4.765, 0.923, 14.115], [4.763, 0.956, 10.975], [1.59, 4.584, 11.569], [1.624, 4.565, 13.523], [3.177, 3.66, 14.116], [3.177, 3.626, 10.948], [-0.0, 1.832, 16.709], [-0.0, 1.833, 18.661], [1.589, 0.916, 19.294], [1.589, 0.919, 16.067], [-0.0, 1.835, 21.887], [0.0, 1.836, 23.844], [1.588, 0.918, 24.486], [1.589, 0.917, 21.25], [0.0, 1.834, 27.083], [0.0, 1.833, 29.038], [1.59, 0.921, 29.685], [1.588, 0.918, 26.441], [-1.597, 4.581, 16.694], [-1.591, 4.584, 18.651], [-0.0, 3.67, 19.291], [-0.0, 3.665, 16.072], [-1.588, 4.586, 21.891], [-1.588, 4.586, 23.847], [0.0, 3.669, 24.489], [-0.0, 3.67, 21.248], [-1.588, 4.588, 27.085], [-1.588, 4.59, 29.043], [0.0, 3.668, 29.677], [0.0, 3.669, 26.446], [3.177, 1.841, 16.7], [3.177, 1.837, 18.656], [4.765, 0.916, 19.294], [4.765, 0.919, 16.067], [3.177, 1.834, 21.891], [3.177, 1.835, 23.847], [4.766, 0.918, 24.486], [4.765, 0.917, 21.25], [3.177, 1.833, 27.081], [3.177, 1.832, 29.033], [4.764, 0.921, 29.685], [4.766, 0.918, 26.441], [1.596, 4.581, 16.694], [1.591, 4.584, 18.651], [3.177, 3.669, 19.299], [3.177, 3.664, 16.015], [1.588, 4.586, 21.891], [1.588, 4.586, 23.847], [3.177, 3.67, 24.489], [3.177, 3.669, 21.253], [1.588, 4.588, 27.085], [1.588, 4.59, 29.043], [3.177, 3.666, 29.674], [3.177, 3.67, 26.446]]}, "run_times": ["r²SCAN+rVV10 relaxation of a strained layer in VASP, 2 runs (4 to 32 atoms): 75 to 1,265 s each on 16 vCPUs (AMD EPYC, Intel Xeon).", "r²SCAN and HSE06 levels of a strained layer in VASP, 2 runs (4 to 32 atoms): 417 to 2,157 s each on 16 vCPUs (AMD EPYC, Intel Xeon).", "r²SCAN levels of a strained layer, without and with spin–orbit coupling, in VASP, 2 runs (4 to 32 atoms): 74 to 700 s each on 16 vCPUs (AMD EPYC).", "r²SCAN relaxation of the superlattice in VASP, 2 runs (96 atoms): 1,063 to 1,679 s each on 60 vCPUs (AMD EPYC, Intel Xeon)."]}